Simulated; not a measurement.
{"formula": "Ba6Nb2O11", "space_group": "P1", "property": "band gap under pressure", "method": {"name": "r²SCAN, from cells of slightly less and more volume with the shape and atoms relaxed, at 0 K", "program": "dft", "known_error": "In our tests of r²SCAN on nine mostly stiff crystals without moments, the gap's dE/d ln V was on average 1.0 eV from the measured one and its dE/dP 7 meV per GPa, though a soft crystal's error per GPa can be many times that."}, "notes": ["The remaining notes are on the crystal's structure and ground state.", "In a wide-gap oxide of Ti, V, Nb, Ta, Mo or W, the gap in r²SCAN is typically 0 to 15% below the measured edge of absorption, by our tests."], "structure": {"cell": {"a": 6.188, "b": 6.196, "c": 20.402, "alpha": 91.09, "beta": 97.44, "gamma": 119.54}, "sites": [["Ba", "1a", 0, 0, 0], ["Ba", "1a", 0.0391, 0.4949, 0.6838], ["Ba", "1a", 0.1097, 0.0774, 0.1837], ["Ba", "1a", 0.1797, 0.0384, 0.3732], ["Ba", "1a", 0.2681, 0.6294, 0.8735], ["Ba", "1a", 0.3885, 0.1807, 0.7159], ["Ba", "1a", 0.4752, 0.7615, 0.2161], ["Ba", "1a", 0.5282, 0.7223, 0.4058], ["Ba", "1a", 0.6174, 0.2939, 0.9053], ["Ba", "1a", 0.659, 0.8078, 0.5894], ["Ba", "1a", 0.7249, 0.3666, 0.0888], ["Ba", "1a", 0.9385, 0.4379, 0.5006], ["Nb", "1a", 0.2952, 0.1173, 0.5447], ["Nb", "1a", 0.3641, 0.6821, 0.0447], ["Nb", "1a", 0.7561, 0.3992, 0.2947], ["Nb", "1a", 0.8281, 0.8347, 0.7946], ["O", "1a", 0.0058, 0.5313, 0.3712], ["O", "1a", 0.0275, 0.4567, 0.9885], ["O", "1a", 0.1259, 0.8378, 0.6024], ["O", "1a", 0.1973, 0.9927, 0.8256], ["O", "1a", 0.1991, 0.7991, 0.1048], ["O", "1a", 0.2346, 0.3456, 0.6014], ["O", "1a", 0.3136, 0.4092, 0.1038], ["O", "1a", 0.3648, 0.8955, 0.4895], ["O", "1a", 0.4165, 0.9578, 0.9868], ["O", "1a", 0.4411, 0.4004, 0.2946], ["O", "1a", 0.4591, 0.6219, 0.7634], ["O", "1a", 0.4641, 0.387, 0.4854], ["O", "1a", 0.5226, 0.5571, 0.985], ["O", "1a", 0.5734, 0.0609, 0.3259], ["O", "1a", 0.6245, 0.2343, 0.6042], ["O", "1a", 0.7032, 0.9018, 0.0988], ["O", "1a", 0.7678, 0.9583, 0.8715], ["O", "1a", 0.8066, 0.2653, 0.2181], ["O", "1a", 0.8288, 0.5202, 0.7948], ["O", "1a", 0.8851, 0.738, 0.2636], ["O", "1a", 0.8872, 0.01, 0.7181], ["O", "1a", 0.9589, -0.0014, 0.4858]], "relaxed_in": "r²SCAN", "starting_structure": "a guess, made by putting other elements into another crystal's structure, and relaxing or resizing it with learned potentials"}, "values": {"gap_slope_with_pressure_meV_per_GPa": 20.8, "gap_slope_with_log_volume_eV": -1.79, "least_direct_gap_slope_with_log_volume_eV": -2.19, "hydrostatic_bulk_modulus_GPa": 85.9}, "ground_state": {"method": "r²SCAN", "program": "dft", "energy_above_hull_meV_per_atom": 0, "band_gap_eV": 3.91, "magnetic_order": "none"}, "notes_on_the_results": {"notes": ["With 2% less and more volume (steps of 0.02 in ln V), and the shape and atoms relaxed, the pressure changes by +1.80 and −1.64 GPa, which is a bulk modulus of 85.9 GPa. Each 1% of volume changes a by 0.42%, b by 0.42% and c by 0.24%, and the angles too.", "The r²SCAN gap changes by +35 meV when squeezed and by −36 meV when stretched, so dE/d ln V is −1.79 eV and dE/dP is 20.8 meV per GPa.", "The least direct gap changes by +43 meV when squeezed and by −45 meV when stretched, so its dE/d ln V is −2.19 eV and its dE/dP is 25.4 meV per GPa."]}, "run_times": {"this_property": ["r²SCAN relaxation in a fixed cell, 9 runs (38 atoms, 60 k-points): from 90 s (3 steps) to 3.5 min (6 steps) on 16 vCPUs (AMD EPYC), summing to 23 min.", "r²SCAN single point with band energies, 3 runs (38 atoms, 16 k-points, bands at 54 k-points): 59 to 69 s each on 16 vCPUs (AMD EPYC), summing to 3.2 min.", "Together these used 6.9 vCPU-hours."]}}